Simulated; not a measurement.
{"subject": "A step of wet etching: the Si–Si bond of SiH–Si across the dimer of a nine-atom cage cut from Si(100) and capped with H, attacked in water by HO₂⁻, as an oxidant, with 3 further water molecules", "context": "The cluster is a free molecule that stands for one site of silicon, with no lattice to hold it. The etchant is met in the SC-1 clean. Clusters and etchants are crossed systematically, so this needn't be a workable etch, and one step's rate isn't a film's etch rate.", "cluster_smiles": "[SiH2]1[SiH]2[SiH2][SiH:1]3[SiH2][SiH]1[SiH2][SiH:2]3[SiH2]2", "etchant_smiles": "[O-:3][OH:4]", "numbered_atoms": "1 is the centre, 2 leaves it, and 3 or an atom like it attacks, and parts from 4. Protons on N, O, S and halogens are free to move, so the names are of the starting forms.", "total_charge": -1, "method": {"search": "A learned potential (OrbMol-v2), with a correction for the solvent that we fitted to DFT, searched at random for the complexes, intermediates and saddles, with protons passing directly or by way of the other molecules. It kept only paths on which the named etchant breaks the named bond, though a water may bind the centre too, and which leave the cluster's other bonds whole. So an attack by another of the molecules, on another bond or on a capping group may be faster. Most of that search ran on a quicker network that we taught to copy the potential, which then refined the lowest. All structures are closed shells, so no path by way of radicals, or of the solid's own electrons and holes, was searched.", "structures_and_vibrations": "B3LYP-D4 in PySCF, in a C-PCM continuum of water with SMD's radii (but at least 2 Å for metals), then converged the lowest candidates, followed each saddle downhill to both its ends by relaxations in short steps, and gave the vibrations, by differences of its forces. Its basis is def2-SVP on H to F, and def2-TZVP on heavier atoms without the main groups' f functions, with diffuse functions on N, chalcogens and halogens. Every structure, vibration and energy here is from DFT or beyond. ", "energies": "Final energies are single points by PySCF, in the def2-TZVPD basis with density fitting, in SMD's continuum of water at 25 °C, with SMD18's radii for Br and I and at least 2 Å for each metal. Elements past Kr have def2's scalar-relativistic core potentials, and there is no other relativity, no spin–orbit coupling and no counterpoise correction. The second continuum is C-PCM, with 1.2 times the van der Waals radii (1.32 Å for H, and at least 2.4 Å for metals) and no surface tensions. The values in a vacuum are on the same structures. There most ions with two or more negative charges don't bind their last electrons, which only the basis holds in. CCSD(T) is a composite estimate of its basis limit in a vacuum, with ωB97M-V's solvation energy added: Hartree–Fock in quadruple zeta, MP2's correlation extrapolated from triple and quadruple zeta (both by PySCF), and Psi4's DLPNO-CCSD(T) less its local MP2 in triple zeta, with its normal cut-offs, but for a tight one on pairs and looser ones on triples. The bases are jun-cc-pV(n+d)Z for H, B to F and Al to Cl, cc-pwCVnZ for the d block, and aug-cc-pwCVnZ less its highest diffuse shell for the heavier p block, with core potentials from Cu on. The d block's outer cores and the heavier p block's d shells are correlated, and other cores are frozen. On 14 small reactions of ours, the local approximation was 0.014 eV (0.6% of their mean size) from canonical CCSD(T) on average, and at most 0.04 eV (3%), and bound every complex a little too weakly.", "charges_and_bond_orders": "Charges, Wiberg's bond orders (both in intrinsic atomic orbitals) and frontier levels are ωB97M-V's in SMD. Atoms are numbered by their lines in that point's own structure, and angles are in degrees.", "free_energies": "A free energy adds to each method's energy the zero-point and thermal terms of a rigid rotor and harmonic oscillator, with Grimme's free-rotor entropy for soft modes, at 1 mol/L. Each state is the lowest arrangement that was found for it, with no symmetry number or entropy of conformers, so values are for one bond. Changes of conformer and of hydrogen bonds, the moves of protons away from an intermediate's centre or within the reactants' and products' complexes, and a metal's uptake of water are all taken to be fast.", "barriers_and_rates": "The barrier is the largest rise in free energy along the path, from the separate reactants, their complex, or any intermediate that is reached before that rise's top. B3LYP-D4, with estimated thermal terms, judges which minima off the path are so reached. But where such a minimum seemed deep enough to raise the barrier, and its way in lay within about 30 kJ/mol of that top, ωB97M-V at 25 °C settles it for all methods. Every method's barrier is along the path that is lowest by ωB97M-V, which needn't be its own lowest. Rates are Eyring's, with no tunnelling or recrossing. The continuum is that of pure water at 25 °C at every temperature, which is a rough stand-in for a hot or concentrated bath, and its own entropy is counted in the energy. Bringing molecules together costs a gas's entropy here, so a barrier from the separate reactants probably grows too fast with temperature, by roughly 15 kJ/mol in 100 K, and these rates give no reliable activation energy."}, "known_errors": "These calculations missed their check against measurements, in every method. On 31 measured rates of molecules in water, ωB97M-V's barriers are 13 kJ/mol (17%) off on average, which is over a hundredfold in rate. It orders 49 of 53 clearly different pairs of molecules' rates rightly, but its differences are about as far off as the measured ones are large. Against 19 etch rates of Si, Ge and their compounds, each taken as one site's barrier, it's 27 kJ/mol (30%) off, and orders only 16 of 21 clear pairs rightly, so it doesn't predict selectivities. Its 22 activation energies are 30 kJ/mol (51%) too low on average. No molecule tested an oxidation, fluoride's attack on Si, or any bond of Si or Ge but Si–O, and nothing tested HfO₂, ZrO₂, a low-k film or any III–V compound but AlN. For Si–Si and Si–H bonds, ωB97M-V's barriers are 4 kJ/mol (5%) off on average against five etch rates of silicon, in baths with no oxidant. In our oxidations by peroxides, ωB97M-V is on average 14 kJ/mol (about 12% of the barrier) above CCSD(T) at 100 highest saddles whose O–O is over 1.7 Å, by up to 49, but on average level with it at 292 shorter ones. So a barrier with a long O–O is probably too high, and its choice between two mechanisms with unlike O–O lengths is unreliable. The products' complex is the lowest oxidised form that was found, which may lie further steps beyond the last saddle. In our own tests, three new searches in place of the one, with an earlier and less thorough way of following them up, moved 102 barriers by 4 kJ/mol (6%) on average, 13 of them by over 10, and by at most 26. Converging and vibrating the structures again in a triple-zeta basis on every atom moved 21 smaller cases' barriers by 1.2 kJ/mol (1.4%) on average, and by at most 4. The forces leave out the grid's response. Adding it, on a finer grid, moved 34 structures' free energies by 0.3 kJ/mol on average (0.4% of a typical barrier), and by at most 3.", "separate_reactants": {"about": "The zero of every level is the cluster alone at 1 mol/L, and the etchant together with its waters at 1 mol/L, each in the continuum. The etchant's waters are arranged as in a further search, for forms with fewer hydrogen bonds, whose softer vibrations lower the free energy. ", "cluster": {"centre": "Si4", "centre's_charge": 0.05, "centre's_neighbours": [{"atoms": "Si4–Si8", "group": "SiH(Si)(Si), which leaves", "length_ang": 2.376, "bond_order": 0.98, "charge": 0.04}, {"atoms": "Si4–Si3", "group": "SiH₂(Si)", "length_ang": 2.353, "bond_order": 0.99, "charge": 0.24, "angle_from_the_leaving_atom": 105}, {"atoms": "Si4–Si5", "group": "SiH₂(Si)", "length_ang": 2.353, "bond_order": 0.99, "charge": 0.24, "angle_from_the_leaving_atom": 105}, {"atoms": "Si4–H15", "group": "H", "length_ang": 1.489, "bond_order": 0.96, "charge": -0.08, "angle_from_the_leaving_atom": 114}], "highest_filled_eV": -8.945, "lowest_empty_eV": 0.28}, "etchant_with_its_waters": {"molecules": "HO₂⁻ + 3 H₂O", "highest_filled_eV": -8.871, "imaginary_modes_counted_as_real_per_cm": ["54i"]}}, "mechanism": "oxidation in several steps", "lowest_path_found": [{"point": "the reactants' complex", "molecules": "Si₉H₁₄ + HO₂⁻ + 3 H₂O", "free_energy_at_25_C_kJ_per_mol": {"ωB97M-V": 34.9, "PBE0-D3(BJ)": 35.7, "r²SCAN-D4": 34.5, "LC-ωPBE-D3(BJ)": 36.0, "ωB97M-V in C-PCM": 42.5}, "energy_without_thermal_terms_by_ωB97M-V_kJ_per_mol": -23.0, "centre": "Si4", "centre's_charge": 0.05, "centre's_neighbours": [{"atoms": "Si4–Si8", "group": "SiH(Si)(Si), which leaves", "length_ang": 2.377, "bond_order": 0.97, "charge": 0.04}, {"atoms": "Si4–Si3", "group": "SiH₂(Si)", "length_ang": 2.353, "bond_order": 0.99, "charge": 0.24, "angle_from_the_leaving_atom": 105}, {"atoms": "Si4–Si5", "group": "SiH₂(Si)", "length_ang": 2.353, "bond_order": 0.99, "charge": 0.24, "angle_from_the_leaving_atom": 105}, {"atoms": "Si4–H20", "group": "H", "length_ang": 1.489, "bond_order": 0.96, "charge": -0.08, "angle_from_the_leaving_atom": 114}]}, {"point": "saddle 1", "what": "Between the two ends of its descents, Si8–O10 forms.", "unstable_mode_per_cm": "84i", "that_mode_mostly_changes": ["Si8–O10"], "free_energy_at_25_C_kJ_per_mol": {"ωB97M-V": 43.6, "PBE0-D3(BJ)": 48.2, "r²SCAN-D4": 42.7, "LC-ωPBE-D3(BJ)": 53.6, "ωB97M-V in C-PCM": 40.3}, "energy_without_thermal_terms_by_ωB97M-V_kJ_per_mol": -29.9, "centre": "Si4", "centre's_charge": 0.03, "centre's_neighbours": [{"atoms": "Si4–Si8", "group": "SiH(O)(Si)(Si), which leaves", "length_ang": 2.375, "bond_order": 0.95, "charge": 0.21}, {"atoms": "Si4–Si3", "group": "SiH₂(Si)", "length_ang": 2.354, "bond_order": 0.99, "charge": 0.24, "angle_from_the_leaving_atom": 104}, {"atoms": "Si4–Si5", "group": "SiH₂(Si)", "length_ang": 2.351, "bond_order": 0.99, "charge": 0.23, "angle_from_the_leaving_atom": 109}, {"atoms": "Si4–H20", "group": "H", "length_ang": 1.489, "bond_order": 0.96, "charge": -0.08, "angle_from_the_leaving_atom": 115}], "other_changing_bonds": [{"atoms": "Si8–O10", "length_ang": 2.32, "bond_order": 0.16}], "other_imaginary_modes_counted_as_real_per_cm": ["18i"]}, {"point": "intermediate 1", "what": "an intermediate with the bond whole", "molecules": "Si₉H₁₅O₂⁻ + 3 H₂O", "free_energy_at_25_C_kJ_per_mol": {"ωB97M-V": 29.8, "PBE0-D3(BJ)": 34.2, "r²SCAN-D4": 27.0, "LC-ωPBE-D3(BJ)": 46.9, "ωB97M-V in C-PCM": 21.6}, "energy_without_thermal_terms_by_ωB97M-V_kJ_per_mol": -44.1, "centre": "Si4", "centre's_charge": -0.0, "centre's_neighbours": [{"atoms": "Si4–Si8", "group": "SiH(O)(Si)(Si), which leaves", "length_ang": 2.404, "bond_order": 0.89, "charge": 0.41}, {"atoms": "Si4–Si3", "group": "SiH₂(Si)", "length_ang": 2.349, "bond_order": 0.98, "charge": 0.22, "angle_from_the_leaving_atom": 113}, {"atoms": "Si4–Si5", "group": "SiH₂(Si)", "length_ang": 2.353, "bond_order": 0.99, "charge": 0.23, "angle_from_the_leaving_atom": 101}, {"atoms": "Si4–H20", "group": "H", "length_ang": 1.494, "bond_order": 0.95, "charge": -0.1, "angle_from_the_leaving_atom": 116}]}, {"point": "saddle 2", "what": "Between the two ends of its descents, Si4–O10 forms, Si4–Si8 breaks and O10–O11 breaks.", "unstable_mode_per_cm": "391i", "that_mode_mostly_changes": ["O10–O11", "Si4–O10"], "free_energy_at_25_C_kJ_per_mol": {"ωB97M-V": 56.7, "PBE0-D3(BJ)": 50.7, "r²SCAN-D4": 24.5, "LC-ωPBE-D3(BJ)": 84.4, "ωB97M-V in C-PCM": 52.6}, "energy_without_thermal_terms_by_ωB97M-V_kJ_per_mol": -14.6, "centre": "Si4", "centre's_charge": -0.06, "centre's_neighbours": [{"atoms": "Si4–Si8", "group": "SiH(O)(Si)(Si), which leaves", "length_ang": 2.587, "bond_order": 0.59, "charge": 0.46}, {"atoms": "Si4–Si3", "group": "SiH₂(Si)", "length_ang": 2.351, "bond_order": 0.99, "charge": 0.22, "angle_from_the_leaving_atom": 105}, {"atoms": "Si4–Si5", "group": "SiH₂(Si)", "length_ang": 2.355, "bond_order": 0.98, "charge": 0.22, "angle_from_the_leaving_atom": 108}, {"atoms": "Si4–O10", "group": "O(O)(Si)", "length_ang": 2.605, "bond_order": 0.15, "charge": -0.55, "hydrogen_bonds_accepted": 1, "angle_from_the_leaving_atom": 40}, {"atoms": "Si4–H20", "group": "H", "length_ang": 1.495, "bond_order": 0.95, "charge": -0.1, "angle_from_the_leaving_atom": 123}], "other_changing_bonds": [{"atoms": "O10–O11", "length_ang": 1.599, "bond_order": 0.84}]}, {"point": "the products' complex", "molecules": "Si₉H₁₅O₂⁻ + 3 H₂O", "free_energy_at_25_C_kJ_per_mol": {"ωB97M-V": -466.6, "PBE0-D3(BJ)": -448.1, "r²SCAN-D4": -466.0, "LC-ωPBE-D3(BJ)": -455.2, "ωB97M-V in C-PCM": -472.2}, "energy_without_thermal_terms_by_ωB97M-V_kJ_per_mol": -536.0, "centre": "Si4", "centre's_charge": 0.73, "centre's_neighbours": [{"atoms": "Si4–Si8", "group": "SiH(O)(Si)(Si), which leaves", "length_ang": 4.459, "bond_order": 0, "charge": 0.72}, {"atoms": "Si4–Si3", "group": "SiH₂(Si)", "length_ang": 2.367, "bond_order": 0.93, "charge": 0.15}, {"atoms": "Si4–Si5", "group": "SiH₂(Si)", "length_ang": 2.358, "bond_order": 0.93, "charge": 0.16}, {"atoms": "Si4–O10", "group": "O", "length_ang": 1.621, "bond_order": 0.88, "charge": -1.01, "hydrogen_bonds_accepted": 3}, {"atoms": "Si4–H20", "group": "H", "length_ang": 1.501, "bond_order": 0.88, "charge": -0.17}]}], "barrier": {"at_25_C_kJ_per_mol": {"ωB97M-V": 56.7, "PBE0-D3(BJ)": 50.7, "r²SCAN-D4": 42.7, "LC-ωPBE-D3(BJ)": 84.4, "ωB97M-V in C-PCM": 52.6}, "range_over_the_methods_kJ_per_mol": 41.7, "that_range_as_percent_of_ωB97M-V's_barrier": 74, "by_ωB97M-V_it_runs": "from the separate reactants to saddle 2", "its_parts_by_ωB97M-V_kJ_per_mol": {"energy_in_a_vacuum": -103.7, "the_continuum": 89.0, "zero_point_energy": 9.0, "thermal_enthalpy": -2.5, "minus_T_times_entropy": 64.8}, "the_same_rise_by_the_structures'_B3LYP-D4_kJ_per_mol": 69.1}, "rates": [{"celsius": 25, "barrier_by_ωB97M-V_kJ_per_mol": 56.7, "log10_of_the_rate_per_second_with_1_mol_per_L_of_etchant": {"ωB97M-V": 2.9, "PBE0-D3(BJ)": 3.9, "r²SCAN-D4": 5.3, "LC-ωPBE-D3(BJ)": -2.0, "ωB97M-V in C-PCM": 3.6}, "log10_of_the_dilute_rate_constant_from_the_separate_reactants_by_ωB97M-V_L_per_mol_s": 2.9}, {"celsius": 80, "barrier_by_ωB97M-V_kJ_per_mol": 68.3, "log10_of_the_rate_per_second_with_1_mol_per_L_of_etchant": {"ωB97M-V": 2.8, "PBE0-D3(BJ)": 3.6, "r²SCAN-D4": 4.9, "LC-ωPBE-D3(BJ)": -1.3, "ωB97M-V in C-PCM": 3.4}}], "another_path": {"mechanism": "oxidation in several steps", "points": ["the reactants' complex", {"point": "saddle 3", "what": "Between the two ends of its descents, Si4–O11 forms.", "unstable_mode_per_cm": "86i", "that_mode_mostly_changes": ["Si4–O11"], "free_energy_at_25_C_kJ_per_mol": {"ωB97M-V": 42.3, "PBE0-D3(BJ)": 47.8, "r²SCAN-D4": 41.6, "LC-ωPBE-D3(BJ)": 52.5, "ωB97M-V in C-PCM": 37.3}, "energy_without_thermal_terms_by_ωB97M-V_kJ_per_mol": -27.4, "centre": "Si4", "centre's_charge": 0.21, "centre's_neighbours": [{"atoms": "Si4–Si8", "group": "SiH(Si)(Si), which leaves", "length_ang": 2.364, "bond_order": 0.96, "charge": 0.03}, {"atoms": "Si4–Si3", "group": "SiH₂(Si)", "length_ang": 2.353, "bond_order": 0.96, "charge": 0.22, "angle_from_the_leaving_atom": 108}, {"atoms": "Si4–Si5", "group": "SiH₂(Si)", "length_ang": 2.419, "bond_order": 0.88, "charge": 0.13, "angle_from_the_leaving_atom": 99}, {"atoms": "Si4–O11", "group": "O(O)", "length_ang": 2.3, "bond_order": 0.16, "charge": -0.54, "hydrogen_bonds_accepted": 2, "angle_from_the_leaving_atom": 83}, {"atoms": "Si4–H20", "group": "H", "length_ang": 1.486, "bond_order": 0.93, "charge": -0.11, "angle_from_the_leaving_atom": 121}]}, {"point": "intermediate 2", "what": "an adduct", "molecules": "Si₉H₁₅O₂⁻ + 3 H₂O", "free_energy_at_25_C_kJ_per_mol": {"ωB97M-V": 29.7, "PBE0-D3(BJ)": 34.2, "r²SCAN-D4": 26.9, "LC-ωPBE-D3(BJ)": 46.8, "ωB97M-V in C-PCM": 21.3}, "energy_without_thermal_terms_by_ωB97M-V_kJ_per_mol": -43.9, "centre": "Si4", "centre's_charge": 0.41, "centre's_neighbours": [{"atoms": "Si4–Si8", "group": "SiH(Si)(Si), which leaves", "length_ang": 2.404, "bond_order": 0.88, "charge": -0.0}, {"atoms": "Si4–Si3", "group": "SiH₂(Si)", "length_ang": 2.356, "bond_order": 0.94, "charge": 0.18, "angle_from_the_leaving_atom": 109}, {"atoms": "Si4–Si5", "group": "SiH₂(Si)", "length_ang": 2.513, "bond_order": 0.74, "charge": 0.04, "angle_from_the_leaving_atom": 94}, {"atoms": "Si4–O10", "group": "O(O)", "length_ang": 1.878, "bond_order": 0.38, "charge": -0.57, "hydrogen_bonds_accepted": 1, "angle_from_the_leaving_atom": 82}, {"atoms": "Si4–H20", "group": "H", "length_ang": 1.498, "bond_order": 0.89, "charge": -0.15, "angle_from_the_leaving_atom": 130}]}, {"point": "saddle 4", "what": "Between the two ends of its descents, Si8–O11 forms, Si4–Si8 breaks and O10–O11 breaks.", "unstable_mode_per_cm": "349i", "that_mode_mostly_changes": ["O10–O11", "Si8–O11"], "free_energy_at_25_C_kJ_per_mol": {"ωB97M-V": 60.8, "PBE0-D3(BJ)": 54.4, "r²SCAN-D4": 27.7, "LC-ωPBE-D3(BJ)": 92.0, "ωB97M-V in C-PCM": 53.5}, "energy_without_thermal_terms_by_ωB97M-V_kJ_per_mol": -8.2, "centre": "Si4", "centre's_charge": 0.52, "centre's_neighbours": [{"atoms": "Si4–Si8", "group": "SiH(Si)(Si), which leaves", "length_ang": 2.837, "bond_order": 0.41, "charge": -0.17}, {"atoms": "Si4–Si3", "group": "SiH₂(Si)", "length_ang": 2.357, "bond_order": 0.95, "charge": 0.17, "angle_from_the_leaving_atom": 93}, {"atoms": "Si4–Si5", "group": "SiH₂(Si)", "length_ang": 2.359, "bond_order": 0.94, "charge": 0.19, "angle_from_the_leaving_atom": 91}, {"atoms": "Si4–O11", "group": "O(O)", "length_ang": 1.747, "bond_order": 0.61, "charge": -0.55, "hydrogen_bonds_accepted": 1, "angle_from_the_leaving_atom": 67}, {"atoms": "Si4–H20", "group": "H", "length_ang": 1.513, "bond_order": 0.81, "charge": -0.2, "angle_from_the_leaving_atom": 162}], "other_changing_bonds": [{"atoms": "Si8–O11", "length_ang": 2.684, "bond_order": 0.15}, {"atoms": "O10–O11", "length_ang": 1.6, "bond_order": 0.85}], "other_imaginary_modes_counted_as_real_per_cm": ["10i"]}, "the products' complex"], "barrier_at_25_C_kJ_per_mol": {"ωB97M-V": 60.8, "PBE0-D3(BJ)": 54.4, "r²SCAN-D4": 41.6, "LC-ωPBE-D3(BJ)": 92.0, "ωB97M-V in C-PCM": 53.5}}, "net_reaction": {"about": "That bond's reaction with the neutral reagent, between separate molecules in the continuum with no explicit water, each at 1 mol/L but for water, which is pure. The path's own products may differ from these, as by taking up water. Against eight measured equilibria, ωB97M-V's net reactions are 28 kJ/mol (109%) too favourable for the four in which HF replaces a borate's OH, and 6 (47%) off on average for the rest.", "smiles": "OO + [SiH2]1[SiH]2[SiH2][SiH]3[SiH2][SiH]1[SiH2][SiH]3[SiH2]2 >> O + O1[SiH]2[SiH2][SiH]3[SiH2][SiH]1[SiH2][SiH]([SiH2]2)[SiH2]3", "free_energy_at_25_C_kJ_per_mol": {"ωB97M-V": -470.1, "PBE0-D3(BJ)": -445.7, "r²SCAN-D4": -460.6, "LC-ωPBE-D3(BJ)": -462.5, "CCSD(T)": -475.1, "ωB97M-V in C-PCM": -471.9}, "energy_without_thermal_terms_by_ωB97M-V_kJ_per_mol": -486.1}, "other_saddles_or_held_points": {"about": "These are the structures' own B3LYP-D4 energies, with no thermal terms, above the reactants' complex. None is on the paths above.", "list": [{"between": ["the reactants' complex", "an adduct"], "is_a_saddle": true, "energy_kJ_per_mol": 19.7, "changing_bonds_ang": ["Si–O 2.30"]}, {"between": ["the products' complex", "an intermediate with the bond broken and a new group on the centre"], "is_a_saddle": true, "energy_kJ_per_mol": 41.4, "changing_bonds_ang": ["Si–O 2.77", "O–O 1.61", "O–H 2.06"]}]}, "starts_in_the_search": 8045, "series": ["A bond across the dimer of a nine-atom cage cut from Si(100) and capped with H, in which what changes is the centre's groups", "Si–Si bonds of a centre with H in cages cut from silicon, in which what changes is the site", "SiH–Si across the dimer of a nine-atom cage cut from Si(100) and capped with H with each etchant"], "structures_ang": {"the separate cluster": ["Si 0.179 0.973 -2.211", "Si -1.474 -0.580 -1.582", "Si -2.588 0.202 0.332", "Si -0.836 0.200 1.903", "Si 0.384 2.157 1.434", "Si 1.636 1.467 -0.430", "Si 2.528 -0.532 0.420", "Si 0.584 -1.581 1.232", "Si -0.446 -2.489 -0.679", "H 0.963 0.425 -3.353", "H -0.476 2.228 -2.677", "H -2.379 -0.870 -2.729", "H -3.673 -0.747 0.709", "H -3.185 1.555 0.165", "H -1.294 0.101 3.315", "H 1.299 2.521 2.551", "H -0.507 3.316 1.160", "H 2.668 2.452 -0.860", "H 3.221 -1.360 -0.605", "H 3.495 -0.233 1.513", "H 0.843 -2.577 2.307", "H 0.540 -3.127 -1.593", "H -1.480 -3.500 -0.323"], "the reactants' complex": ["Si -0.256 -3.188 -1.479", "Si -1.200 -1.302 -2.522", "Si -3.397 -1.010 -1.747", "Si -3.008 -0.559 0.529", "Si -2.633 -2.673 1.490", "Si -0.402 -3.053 0.866", "Si 0.553 -1.031 1.585", "Si -0.896 0.531 0.591", "Si -0.228 0.656 -1.661", "O 3.553 3.839 0.391", "O 2.521 2.812 0.231", "O 3.988 0.725 -0.439", "O 0.382 4.257 -0.288", "O 2.092 2.138 2.742", "H 1.175 -3.309 -1.876", "H -0.957 -4.415 -1.950", "H -1.098 -1.425 -4.003", "H -4.032 0.144 -2.442", "H -4.265 -2.204 -1.936", "H -4.099 0.214 1.183", "H -3.584 -3.695 0.975", "H -2.744 -2.637 2.975", "H 0.200 -4.262 1.494", "H 0.516 -0.957 3.071", "H 1.961 -0.860 1.140", "H -0.937 1.847 1.283", "H 1.248 0.706 -1.816", "H -0.818 1.839 -2.345", "H 3.738 4.103 -0.526", "H 3.471 -0.058 -0.199", "H 3.399 1.502 -0.185", "H -0.326 3.904 0.270", "H 1.182 3.679 -0.081", "H 2.644 1.359 2.900", "H 2.260 2.381 1.779"], "saddle 1": ["Si -3.845 -1.158 0.149", "Si -2.261 -0.393 1.710", "Si -0.356 -1.739 1.462", "Si 0.399 -1.102 -0.674", "Si -0.979 -2.349 -2.114", "Si -2.966 -1.103 -2.029", "Si -2.025 1.012 -2.413", "Si -0.200 1.190 -0.841", "Si -1.493 1.727 1.041", "O 1.607 1.333 0.607", "O 1.855 2.724 0.973", "O 2.991 0.240 2.576", "O 5.236 0.041 0.917", "O 3.647 1.170 -1.101", "H -4.269 -2.541 0.511", "H -5.063 -0.298 0.211", "H -2.840 -0.417 3.084", "H 0.635 -1.470 2.540", "H -0.690 -3.190 1.518", "H 1.848 -1.387 -0.865", "H -0.463 -2.364 -3.513", "H -1.110 -3.764 -1.668", "H -3.995 -1.567 -3.006", "H -1.572 1.028 -3.841", "H -3.058 2.089 -2.306", "H 0.628 2.211 -1.533", "H -0.737 2.370 2.156", "H -2.641 2.624 0.725", "H 1.164 2.898 1.636", "H 2.586 -0.601 2.834", "H 2.407 0.594 1.837", "H 4.517 0.040 1.588", "H 4.783 0.411 0.126", "H 3.412 0.542 -1.800", "H 2.846 1.199 -0.497"], "intermediate 1": ["Si 2.369 2.814 -1.208", "Si 3.237 2.056 0.836", "Si 3.557 -0.260 0.676", "Si 1.346 -1.038 0.502", "Si 0.763 -0.587 -1.732", "Si 0.340 1.721 -1.667", "Si -1.091 1.949 0.190", "Si -0.230 0.341 1.682", "Si 1.527 1.970 2.443", "O -1.418 -1.014 1.148", "O -2.796 -0.785 1.582", "O -3.051 -3.032 -1.886", "O -4.006 -0.686 -0.859", "O -1.607 -3.563 0.354", "H 2.129 4.286 -1.143", "H 3.337 2.592 -2.323", "H 4.503 2.786 1.151", "H 4.380 -0.717 -0.481", "H 4.225 -0.764 1.912", "H 1.258 -2.504 0.775", "H -0.464 -1.327 -2.140", "H 1.834 -0.935 -2.712", "H -0.243 2.246 -2.938", "H -1.028 3.349 0.703", "H -2.494 1.741 -0.279", "H -0.724 0.229 3.092", "H 1.088 3.367 2.784", "H 2.236 1.512 3.692", "H -3.264 -0.703 0.709", "H -3.743 -3.705 -1.973", "H -2.511 -3.311 -1.101", "H -3.600 0.039 -1.358", "H -3.684 -1.515 -1.297", "H -0.721 -3.920 0.191", "H -1.456 -2.631 0.676"], "saddle 2": ["Si -2.372 2.574 -1.588", "Si -0.061 2.216 -1.371", "Si 0.542 0.206 -2.415", "Si -0.586 -1.386 -1.101", "Si -2.794 -1.204 -1.902", "Si -3.562 0.712 -0.799", "Si -2.832 0.131 1.352", "Si -0.517 -0.450 1.310", "Si 0.412 1.672 0.860", "O 0.535 -1.863 1.201", "O 1.353 -2.230 2.526", "O 2.816 -2.582 -0.382", "O 3.423 -0.431 2.607", "O 4.120 -0.118 -0.021", "H -2.722 2.834 -3.015", "H -2.762 3.793 -0.822", "H 0.687 3.408 -1.870", "H 2.024 0.057 -2.327", "H 0.188 0.172 -3.865", "H -0.094 -2.748 -1.472", "H -2.882 -1.126 -3.390", "H -3.629 -2.368 -1.480", "H -5.032 0.941 -0.923", "H -3.078 1.212 2.358", "H -3.672 -1.027 1.793", "H -0.424 -0.481 2.840", "H -0.139 2.688 1.807", "H 1.894 1.696 1.039", "H 2.668 -1.072 2.582", "H 3.326 -1.743 -0.338", "H 1.996 -2.373 0.109", "H 3.044 0.382 2.974", "H 0.731 -1.888 3.199", "H 3.873 -0.139 0.938", "H 3.524 0.537 -0.416"], "the products' complex": ["Si 1.503 -0.733 -3.142", "Si 2.620 -0.503 -1.090", "Si 2.114 1.577 -0.116", "Si -0.185 2.124 0.012", "Si -1.127 1.766 -2.120", "Si -0.804 -0.451 -2.817", "Si -1.597 -2.037 -1.276", "Si -0.333 -2.278 0.704", "Si 1.971 -2.337 0.220", "O -0.978 1.311 1.168", "O -0.657 -1.106 1.823", "O -0.406 2.163 3.625", "O -3.603 0.882 0.882", "O 1.011 -0.257 3.910", "H 1.794 -2.077 -3.718", "H 1.986 0.286 -4.118", "H 4.093 -0.581 -1.326", "H 2.791 2.610 -0.957", "H 2.749 1.638 1.234", "H -0.213 3.604 0.262", "H -2.582 2.093 -2.139", "H -0.465 2.647 -3.127", "H -1.512 -0.683 -4.112", "H -3.017 -1.733 -0.927", "H -1.587 -3.366 -1.956", "H -0.723 -3.579 1.321", "H 2.283 -3.583 -0.540", "H 2.753 -2.378 1.490", "H -0.770 -0.125 1.519", "H -0.679 1.869 2.707", "H -1.227 2.186 4.139", "H -3.664 0.083 0.339", "H -2.623 1.047 0.979", "H 0.582 0.626 3.945", "H 0.503 -0.704 3.200"], "saddle 3": ["Si 3.276 -1.032 -1.792", "Si 2.384 -0.723 0.363", "Si 1.193 1.305 0.434", "Si -0.681 0.781 -0.888", "Si 0.383 1.116 -3.034", "Si 1.603 -0.849 -3.432", "Si -0.114 -2.392 -2.999", "Si -0.900 -1.573 -0.942", "Si 0.697 -2.335 0.608", "O -3.064 0.249 1.144", "O -1.638 0.559 1.191", "O -1.283 2.497 4.513", "O -1.866 3.135 1.841", "O -0.896 -0.130 3.633", "H 4.327 -0.006 -2.050", "H 3.943 -2.365 -1.864", "H 3.468 -0.821 1.382", "H 1.997 2.407 -0.167", "H 0.917 1.679 1.847", "H -1.871 1.654 -1.062", "H -0.604 1.243 -4.154", "H 1.265 2.320 -3.137", "H 2.206 -1.006 -4.789", "H -1.139 -2.308 -4.079", "H 0.330 -3.811 -2.907", "H -2.271 -2.049 -0.590", "H 0.170 -2.385 1.998", "H 1.187 -3.700 0.262", "H -1.784 2.173 1.566", "H -1.522 2.846 3.625", "H -1.141 1.540 4.332", "H -3.079 -0.680 0.853", "H -2.788 3.371 1.662", "H -1.177 0.082 2.690", "H -1.529 -0.794 3.943"], "intermediate 2": ["Si -3.099 1.352 -1.895", "Si -1.807 1.627 0.049", "Si -1.829 -0.389 1.267", "Si -0.280 -1.706 0.077", "Si -2.061 -2.335 -1.581", "Si -2.380 -0.547 -3.070", "Si -0.119 -0.250 -3.608", "Si 0.887 -0.299 -1.485", "Si 0.439 1.833 -0.599", "O 1.178 -1.246 1.167", "O 1.109 -1.820 2.512", "O 1.107 0.495 3.946", "O 3.367 1.611 2.889", "O 3.735 -0.452 1.157", "H -3.018 2.576 -2.745", "H -4.534 1.197 -1.510", "H -2.304 2.801 0.826", "H -3.213 -0.948 1.286", "H -1.488 -0.076 2.687", "H -0.074 -3.155 0.394", "H -1.641 -3.472 -2.476", "H -3.391 -2.786 -1.045", "H -3.235 -0.747 -4.281", "H 0.208 1.014 -4.329", "H 0.349 -1.376 -4.470", "H 2.361 -0.521 -1.585", "H 0.642 2.943 -1.576", "H 1.295 2.128 0.584", "H 1.063 -0.999 3.069", "H 0.353 1.032 3.657", "H 1.908 0.963 3.596", "H 3.586 0.892 2.240", "H 4.104 1.618 3.519", "H 3.992 -0.191 0.260", "H 2.792 -0.766 1.074"], "saddle 4": ["Si -3.846 0.339 0.221", "Si -2.334 -0.869 -1.108", "Si -0.661 -1.761 0.273", "Si 0.556 -0.051 1.345", "Si -1.001 1.105 2.690", "Si -2.735 2.031 1.410", "Si -1.474 3.338 -0.067", "Si 0.138 1.776 -0.785", "Si -1.067 0.593 -2.429", "O 3.370 0.135 1.457", "O 2.042 0.594 0.693", "O 3.024 -2.869 -1.621", "O 3.380 -2.607 1.086", "O 3.046 -0.159 -1.775", "H -4.912 0.941 -0.632", "H -4.531 -0.585 1.171", "H -3.069 -1.921 -1.872", "H 0.241 -2.589 -0.585", "H -1.228 -2.699 1.292", "H 1.222 -0.866 2.432", "H -0.325 2.231 3.405", "H -1.518 0.195 3.760", "H -3.716 2.794 2.239", "H -0.861 4.454 0.714", "H -2.299 3.977 -1.138", "H 1.214 2.550 -1.503", "H -0.163 -0.234 -3.285", "H -1.907 1.401 -3.365", "H 2.985 -1.887 -1.759", "H 2.118 -3.177 -1.776", "H 2.521 0.221 -2.495", "H 3.226 -2.779 0.123", "H 3.361 -0.843 1.298", "H 2.622 0.155 -0.941", "H 2.582 -2.935 1.528"]}, "run_times": ["search by a learned potential (OrbMol-v2) plus a model of solvation (35 atoms): 780 s on 32 vCPUs (Intel Xeon).", "convergence of saddles, with the descents to their ends, by B3LYP-D4 in C-PCM water, in PySCF, 7 runs (35 atoms): 1,135 to 8,526 s each on 16 vCPUs (AMD EPYC).", "relaxation of the lowest candidates by B3LYP-D4 in C-PCM water, in PySCF, 8 runs (23 to 35 atoms): 46 to 1,166 s each on 16 vCPUs (AMD EPYC, Intel Xeon).", "vibrations by B3LYP-D4 in C-PCM water, in PySCF, 18 runs (23 to 35 atoms): 396 to 1,241 s each on 32 vCPUs (AMD EPYC, Intel Xeon).", "search by a learned potential (OrbMol-v2) plus a model of solvation, 3 runs (12 to 24 atoms): 33 to 329 s each on 16 vCPUs (AMD EPYC, Intel Xeon).", "relaxation of the lowest candidates by B3LYP-D4 in C-PCM water, in PySCF, 3 runs (3 to 12 atoms): 17 to 139 s each on 4 vCPUs (AMD EPYC).", "vibrations by B3LYP-D4 in C-PCM water, in PySCF, 3 runs (3 to 12 atoms): 7 to 170 s each on 4 vCPUs (AMD EPYC).", "search by a learned potential (OrbMol-v2) plus a model of solvation, 2 runs (3 to 4 atoms): 10 to 60 s each on 4 vCPUs (AMD EPYC).", "def2-TZVPD single points in PySCF, in four functionals in SMD water, and in ωB97M-V also in C-PCM and a vacuum, 8 runs (35 atoms): 1,060 to 1,874 s each on 8 vCPUs (AMD EPYC, Intel Xeon).", "def2-TZVPD single points in PySCF, in four functionals in SMD water, and in ωB97M-V also in C-PCM and a vacuum, 5 runs (3 to 24 atoms): 18 to 682 s each on 4 vCPUs (AMD EPYC, Intel Xeon)."]}